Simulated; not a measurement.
{"formula": "Ca3SiO", "space_group": "Imma", "property": "Seebeck coefficient against doping and temperature", "of": {"carriers": "electrons"}, "method": {"name": "Boltzmann equation at a constant relaxation time, on HSE06's bands with spin–orbit coupling, as our own script fitted them to its levels and r²SCAN's", "program": "The DFT code and BoltzTraP2 26.3.1", "known_error": "In our tests on 16 doped crystals with gaps under 1 eV in r²SCAN, it missed 66 measured coefficients by 20 μV/K in the median, and nine in ten by under 70."}, "notes": ["BoltzTraP2 interpolated the bands from 311 k-points that symmetry leaves distinct, and misses further points near the edges by about 2 meV.", "Each mass is that of one parabolic band with as many electrons and the same conductivity or Seebeck coefficient. Those are of the electrons alone, and count the undoped crystal's own among them.", "The values without an axis are for grains of all orientations side by side.", "While one sign of carrier conducts, the coefficient depends on how the relaxation time changes with energy, and not on its length. The second set of values has scattering in proportion to the density of states, which in doped crystals missed measurements by more, nearly always falling short, and sometimes had the wrong sign.", "The highest power factor is sought among the dopings of 10¹⁷ to 10²¹ per cm³ that give the coefficient the carriers' own sign, and leave the Fermi level within 0.5 eV of the gap.", "Doping only moves the Fermi level in the static crystal's bands, which is crude at 10²¹ per cm³. Phonon drag and polarons are left out, and whether the crystal can be so doped or so heated isn't calculated.", "The remaining notes are on the crystal's structure and ground state.", "A measured crystal that otherwise matches it is reported with a distortion to a lower symmetry, which the calculated one lacks."], "caution": "Some of these results are doubtful; see the notes after them.", "structure": {"cell": {"a": 6.637, "b": 9.388, "c": 6.66}, "sites": [["Ca", "4e", 0, 0.25, 0.0368], ["Ca", "8g", 0.25, 0.5185, 0.25], ["Si", "4e", 0, 0.25, 0.5011], ["O", "4a", 0, 0, 0]], "relaxed_in": "r²SCAN", "starting_structure": "a calculated one from the Materials Project"}, "values": {"net_doping_per_cm3": [1e+18, 1e+19, 1e+20, 1e+21], "seebeck_coefficient_microvolt_per_K": {"300 K": [-359, -175, -56, null], "600 K": [-451, -265, -109, null], "900 K": [-159, -314, -154, null]}, "seebeck_coefficient_with_scattering_by_density_of_states_microvolt_per_K": {"300 K": [-296, -120, -18, null], "600 K": [-385, -199, -50, null], "900 K": [-207, -246, -84, null]}, "seebeck_coefficient_by_axis_microvolt_per_K": {"a": {"300 K": [-360, -175, -56, null], "600 K": [-452, -265, -108, null], "900 K": [-177, -315, -154, null]}, "b": {"300 K": [-356, -173, -56, null], "600 K": [-448, -264, -109, null], "900 K": [-127, -312, -154, null]}, "c": {"300 K": [-360, -176, -57, null], "600 K": [-452, -266, -109, null], "900 K": [-173, -316, -154, null]}}, "conductivity_over_relaxation_time_1e18_per_ohm_m_s": {"300 K": [0.16, 1.5, 11, null], "600 K": [0.14, 1.3, 10, null], "900 K": [0.25, 1.1, 9.4, null]}, "conductivity_over_relaxation_time_by_axis_1e18_per_ohm_m_s": {"a": {"300 K": [0.17, 1.6, 11, null], "600 K": [0.14, 1.3, 10, null], "900 K": [0.25, 1.1, 9.6, null]}, "b": {"300 K": [0.16, 1.5, 11, null], "600 K": [0.13, 1.3, 9.9, null], "900 K": [0.26, 1.1, 9.0, null]}, "c": {"300 K": [0.16, 1.6, 11, null], "600 K": [0.14, 1.3, 11, null], "900 K": [0.25, 1.1, 9.6, null]}}, "undoped_seebeck_coefficient_microvolt_per_K": {"300 K": -58, "600 K": 35, "900 K": 52}, "undoped_seebeck_coefficient_with_scattering_by_density_of_states_microvolt_per_K": {"300 K": -152, "600 K": -93, "900 K": -58}, "undoped_seebeck_coefficient_by_axis_microvolt_per_K": {"a": {"300 K": -150, "600 K": -2, "900 K": 31}, "b": {"300 K": 83, "600 K": 93, "900 K": 87}, "c": {"300 K": -132, "600 K": 10, "900 K": 36}}, "undoped_conductivity_over_relaxation_time_1e18_per_ohm_m_s": {"300 K": 2e-05, "600 K": 0.019, "900 K": 0.23}, "undoped_conductivity_over_relaxation_time_by_axis_1e18_per_ohm_m_s": {"a": {"300 K": 1.9e-05, "600 K": 0.018, "900 K": 0.23}, "b": {"300 K": 2.2e-05, "600 K": 0.02, "900 K": 0.24}, "c": {"300 K": 1.9e-05, "600 K": 0.018, "900 K": 0.23}}, "undoped_carriers_of_each_sign_per_cm3": {"300 K": 65000000000000.0, "600 K": 6.8e+16, "900 K": 9.8e+17}, "fermi_level_above_the_conduction_band_bottom_eV": {"300 K": [-0.04, 0.03, 0.18, null], "600 K": [-0.15, -0.02, 0.16, null], "900 K": [-0.24, -0.1, 0.13, null]}, "conductivity_mass_in_electron_masses": {"300 K": [0.17, 0.18, 0.25, null], "600 K": [0.21, 0.22, 0.27, null], "900 K": [0.25, 0.26, 0.3, null]}, "seebeck_mass_in_electron_masses": {"300 K": [0.35, 0.36, 0.41, null], "600 K": [0.38, 0.39, 0.43, null], "900 K": [0.41, 0.42, 0.46, null]}, "highest_power_factor_over_relaxation_time_1e10_W_per_m_K2_s": {"300 K": 4.9, "600 K": 13, "900 K": 22}, "doping_at_that_power_factor_per_cm3": {"300 K": 2e+19, "600 K": 6e+19, "900 K": 1e+20}, "seebeck_coefficient_at_that_power_factor_microvolt_per_K": {"300 K": -141, "600 K": -141, "900 K": -138}, "gap_of_these_bands_eV": 0.58}, "ground_state": {"method": "r²SCAN", "program": "dft", "energy_above_hull_meV_per_atom": 0, "magnetic_order": "none"}, "notes_on_the_results": {"notes": ["The bands are r²SCAN's, corrected by a fit to HSE06's own levels at 44 k-points. Near the edges the fit misses a point that is left out of it by about 2 meV, on average.", "The bands have a gap of 0.58 eV, against a gap of 0.30 eV in r²SCAN with spin–orbit coupling.", "Within 0.3 eV of their bottom, the conduction bands have minima at Γ (one valley, shared by 2 bands).", "The undoped crystal's own electrons and holes change the coefficient by 10 μV/K or more up to 10¹⁹ per cm³ at 900 K, and the second set's often at heavier doping and lower temperature too. Those values hang on the gap, and on giving electrons and holes the same relaxation time.", "The undoped values hang on the gap, and the coefficient above all on the assumption that electrons and holes have the same relaxation time. At 600 and 900 K the two sets disagree even in its sign, so the bands alone don't settle it. At 300 and 600 K they hold only for a perfect crystal, since a real one's defects can outnumber so few carriers. At 300 K the coefficient can be tens of μV/K off, since the sums count no state over 18 kT from the Fermi level.", "A null Seebeck coefficient at one doping is where the Fermi level would lie over 0.5 eV beyond the gap, which wasn't calculated.", "The remaining notes are on the crystal's structure and ground state.", "In r²SCAN, a gap as narrow as this crystal's is often half the real one, or less."]}, "run_times": {"this_property": ["r²SCAN+SOC single point with band energies, 7 runs (10 atoms, 108 k-points): from 21 s (bands at 55 k-points) to 50 s (bands at 122 k-points) on 16 vCPUs, summing to 3.8 min.", "Gaussian-process model of a hybrid's correction to the bands, 3 runs: 1 to 2 s each on 4 vCPUs (Intel Xeon), summing to 4 s.", "HSE06+SOC single point with band energies, 2 runs (10 atoms, 3×3×3 k-mesh, light settings): 3.2 min (bands at 16 k-points) and 6.8 min (bands at 20 k-points) on 16 vCPUs (AMD EPYC).", "BoltzTraP2, band interpolation and Boltzmann transport (10 atoms, 8 bands, 311 irreducible k-points): 10 s on 4 vCPUs (Intel Xeon).", "BoltzTraP2, band interpolation and search for valleys (10 atoms, 8 bands, 311 irreducible k-points): 9 s on 4 vCPUs (Intel Xeon).", "Together these used 3.7 vCPU-hours."]}}